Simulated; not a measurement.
{"formula": "La2Au3ZnAl4", "space_group": "P-4m2", "property": "electric field gradients and quadrupole couplings", "method": {"name": "r²SCAN", "program": "dft", "known_error": "These runs use's own PAW data, which differ from the ground state's."}, "notes": ["The gradients are for atoms at rest. Vzz is the tensor's principal value of largest size. A coupling is the size of eQVzz/h, for the isotope's tabulated quadrupole moment Q (Stone, IAEA, INDC(NDS)-0833, 2021). A site's number counts its element's sites in the structure's order.", "Spin–orbit coupling is left out, which can move the gradients at and beside Au. In our tests it moved some heavy elements' by next to nothing, and Bi's in Bi₂Se₃ by over half.", "At La, Zn, Al1, Al2 and Al3, a coarser mesh of k-points may change the gradient by up to a quarter, or by 0.04 × 10²¹ V/m² where it is small."], "values": {"sites": {"La": {"Vzz_1e21_V_per_m2": 6.93, "asymmetry": 0.23, "isotope": "139La", "quadrupole_coupling_size_MHz": 34.5, "highest_NQR_line_MHz": 7.35}, "Au1": {"Vzz_1e21_V_per_m2": -15.6, "asymmetry": 0.0, "Vzz_axis": "along c", "isotope": "197Au", "quadrupole_coupling_size_MHz": 206, "highest_NQR_line_MHz": 103}, "Au2": {"Vzz_1e21_V_per_m2": 5.67, "asymmetry": 0.34, "Vzz_axis": "along c (towards a neighbouring Al)", "isotope": "197Au", "quadrupole_coupling_size_MHz": 74.9, "highest_NQR_line_MHz": 38.2}, "Zn": {"Vzz_1e21_V_per_m2": -4.94, "asymmetry": 0.0, "isotope": "67Zn", "quadrupole_coupling_size_MHz": 14.6, "highest_NQR_line_MHz": 4.37}, "Al1": {"Vzz_1e21_V_per_m2": -0.74, "asymmetry": 0.0, "isotope": "27Al", "quadrupole_coupling_size_MHz": 2.64, "highest_NQR_line_MHz": 0.792}, "Al2": {"Vzz_1e21_V_per_m2": -0.64, "asymmetry": 0.0, "isotope": "27Al", "quadrupole_coupling_size_MHz": 2.27, "highest_NQR_line_MHz": 0.681}, "Al3": {"Vzz_1e21_V_per_m2": -0.4, "asymmetry": 0.32, "isotope": "27Al", "quadrupole_coupling_size_MHz": 1.41, "highest_NQR_line_MHz": 0.414}}}, "structure": {"cell": {"a": 4.412, "c": 10.576}, "sites": [["La", "2g", 0, 0.5, 0.247], ["Au", "1a", 0, 0, 0], ["Au", "2g", 0, 0.5, 0.6289], ["Zn", "1b", 0.5, 0.5, 0], ["Al", "1c", 0.5, 0.5, 0.5], ["Al", "1d", 0, 0, 0.5], ["Al", "2g", 0, 0.5, 0.869]], "relaxed_in": "r²SCAN", "starting_structure": "a calculated one from the Alexandria database"}, "ground_state": {"method": "r²SCAN", "program": "dft", "energy_above_hull_meV_per_atom": 0, "magnetic_order": "none"}, "notes_on_the_results": {"notes": ["By Löwdin's projections in the DFT code, Au1's d orbitals hold 9.58 electrons, and dxy + dx²−y² − (dxz + dyz)/2 − dz² is +0.02, with z along the axis of Vzz; Au2's d orbitals hold 9.53 electrons, and dxy + dx²−y² − (dxz + dyz)/2 − dz² is 0.00, with z along the axis of Vzz. These counts move charge from anions to cations, so they compare only between sites with like neighbours, and to about 0.03 electron. A positive imbalance makes Vzz more positive, but uneven p orbitals, which aren't counted, often outweigh it.", "The gradient at Au1 and Au2 is less sure than the known error says. Those of linear gold(I) were 11 to 38% too small, and those of square-planar gold(III) up to 1.9 mm/s off, most of all where the measured one is near zero."]}, "run_times": {"this_property": ["r²SCAN single point with electric field gradients (10 atoms, 1,960 k-points): 2.6 min on 4 vCPUs (Intel Xeon).", "r²SCAN single point with electric field gradients on a coarser k-mesh as a check (10 atoms, 968 k-points): 94 s on 4 vCPUs (Intel Xeon).", "r²SCAN single point (10 atoms, 432 k-points): 38 s on 4 vCPUs (AMD EPYC).", "Together these used 19 vCPU-minutes."]}}